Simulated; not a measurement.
{"property": "binding of a point defect to a dislocation", "host": "GaP", "host_structure": "zinc-blende", "dislocation": "perfect 60° dislocation", "burgers_vector": "1/2⟨110⟩, 3.86 Å long", "line": "⟨110⟩", "glide_plane": "{111}", "core": "Ga core", "form": "glide set, with a 5/7 ring and a single period (rings as seen along the line)", "defect": "interstitial Cu", "series": ["Interstitials at the perfect 60° dislocation (Ga core) in GaP, by defect", "Interstitial Cu at the dislocations of GaP, by dislocation"], "definition": "The defect's energy in the perfect crystal less that at its best place found at the core, each over the same cell without it, so that a positive value means attraction. The defect is defined by the atoms added and removed, and may take any shape. The main value has the Fermi level at the middle of each method's own gap, and on each side the charge that HSE06 makes stable there, among those found. The cores' own bands keep their filling.", "cell": "A periodic cell of 576 atoms, 15.4 Å long along the line, has two straight dislocations of opposite sign. Each lies 19 Å from the nearest other, and the cell was strained to cancel its mean stress, except along the line. They were begun undissociated, and the cell is too small for widely split partials. The two cores are chemically unlike, and can carry opposite charges, which shifts each one's electrostatic potential. One dislocation takes the defect.", "method": "Plane-wave PAW DFT in our DFT code, at 0 K, with no vibrations or spin–orbit coupling. Every run has a cutoff of 330 eV (the middle of its fade, and below the program's default for many elements) and Gaussian smearing of 0.01 eV. r²SCAN relaxed the structures, at its own lattice. The values in HSE06 and a dielectric-dependent r²SCAN hybrid (10.7% exact exchange, which is 1/ε∞ in r²SCAN) are single points on those. Each supercell's energy follows our DFT code's search for lower electronic states, magnetic ones included. The reference is a perfect supercell of 576 atoms with the same length along the line. Forces are under 0.02 eV/Å, at the k-point (¼, ¼, ¼). Charged cells have Kumagai and Oba's correction, with r²SCAN's static permittivity (a mean of 11.4), and the two cells are aligned by the potential at the atoms farthest from the cores. A charge counts only where our own test finds its carriers bound to the defect, and not spread through the cell or along a core. A carrier that only a hybrid's own relaxation would trap is missed.", "search": "At the core the learned potential PET-MAD made 96 relaxations, from unlike hollows and other places and from random leaps. At each charge of the main search another learned potential relaxed 76 starts. In 320 more in all, the interstitial had changed places with a near atom. DFT relaxed 41 structures: the lowest of those, and at other charges its own lowest and some with a bond opened, and some for their likeness to the crystal's best. The perfect crystal was searched likewise, with 17 in DFT.", "known_errors": "This kind of calculation missed its small check against measurements. In Si, r²SCAN binds neutral O 44% and neutral B 90% more strongly than measured, and neutral Au 53% more weakly, though measurements average over sites. A weaker check of sites, mostly against images of nitride alloys, passed with 9 of 10: in eight cases in GaN, AlN and diamond (four from one experiment) r²SCAN puts the solute on the observed side of the core, as its size alone would, and in GaN it picks the dislocation that gathers more Al, but not the one that gathers more Mg. Binding energies in other hosts, and the charge levels, are unchecked. In 15 repeats, a cell with 1.8 times the atoms changed r²SCAN's binding by 0.025 eV (3%) on average, and by up to 0.08 eV (20%) for a charged dopant in GaAs. In 5, a longer line changed it by 0.016 eV (1%) on average. In 29 random cases, two searches from different seeds, one twice as wide and neither with exchanges of atoms, gave main values within 0.05 eV in 25. For a vacancy and an interstitial in SiC they differed by 0.6 and 0.7 eV (19 and 66%). In 6 cases the energy at some charge differed by over 0.1 eV, so the other charges and the levels are less sure. On 67 bindings in 14 semiconductors, r²SCAN in VASP differed by 0.024 eV (2%) on average, and at most by 0.18 eV (43%), for Cu in InP. That leaves out five in which VASP ended in another spin state, and those in which it gave no value. In 58 tests of r²SCAN, PBEsol and RPBE on small cells, these settings gave forces within 0.5% of those at 600 eV with the default cores.", "doubts": ["A charged defect's binding here includes the electrostatic potential of a charged line, which depends on the distance to the other core, and in a real crystal on its screening."], "charge": {"at_the_core": -1, "in_the_perfect_crystal": 1}, "binding_energy_eV": {"r²SCAN": 0.93, "HSE06": 0.6, "dielectric-dependent r²SCAN hybrid": 0.77}, "agreement": "All find attraction. They span 0.33 eV, or 43% of their mean size.", "by_charge": {"+3": {"r²SCAN at the core": "leaves holes in a band", "r²SCAN in the perfect crystal": "leaves holes in a band"}, "+1": {"r²SCAN at the core": "2 P + 4 Ga at 2.36–2.70 Å, 0.0 μB", "r²SCAN in the perfect crystal": "4 P + 6 Ga at 2.39–2.79 Å, 0.0 μB", "binding_eV": {"r²SCAN": 0.33, "HSE06": 0.23}}, "0": {"r²SCAN at the core": "2 P + 4 Ga at 2.36–2.59 Å, 1.0 μB", "r²SCAN in the perfect crystal": "4 P + 6 Ga at 2.39–2.79 Å, 1.0 μB", "binding_eV": {"r²SCAN": 1.53, "HSE06": 1.57}}, "−1": {"r²SCAN at the core": "2 P + 3 Ga at 2.23–2.75 Å, 0.0 μB", "r²SCAN in the perfect crystal": "3 P + 1 Ga at 2.17–2.33 Å, 0.0 μB", "binding_eV": {"r²SCAN": 2.47, "HSE06": 2.5}}, "−2": {"r²SCAN at the core": "1 P + 3 Ga at 2.30–2.43 Å, 1.0 μB, but not stable while the clean core is neutral, so the core itself may hold these carriers", "r²SCAN in the perfect crystal": "not calculated"}, "−3": {"r²SCAN at the core": "2 P + 2 Ga at 2.21–2.46 Å, 0.0 μB, but not stable while the clean core is neutral, so the core itself may hold these carriers", "r²SCAN in the perfect crystal": "leaves electrons in a band"}}, "charge_levels": {"about": "Transitions between the charges that count, in eV above the perfect crystal's valence edge, so with no shallow, hydrogen-like ones. HSE06 has only the charges that r²SCAN makes stable, or nearly so, in or near its gap, at the core or in the crystal. The core's are given only within the window in which the clean core stays neutral, as judged by the clean array's bands and by opening or forming a bond to trap two carriers, with like trials of one. Here it's narrowed by a deeper trap, which separate runs found by relaxing a guest's charged form without the guest.", "r²SCAN": {"crystal's_gap": 1.85, "in_the_perfect_crystal": {"+1/0": 1.69, "0/−1": 1.7}, "window": [0.22, 1.11], "at_the_core": {"+1/0": 0.48, "0/−1": 0.77}, "binding_eV_with_the_Fermi_level_at_the_window's_ends": [0.33, 1.3]}, "HSE06": {"crystal's_gap": 2.23, "in_the_perfect_crystal": {"+1/−1": 2.07}, "window": [0.28, 1.47], "at_the_core": {"+1/0": 0.81, "0/−1": 1.06}, "binding_eV_with_the_Fermi_level_at_the_window's_ends": [0.23, 1.3]}}, "by_place": {"about": "r²SCAN's binding at each unlike place that it relaxed, with the charge +1 there and in the perfect crystal.", "columns": ["x from the core's middle (Å)", "y", "the clean site's volume (% over the crystal's)", "nearest atoms", "binding (eV)"], "rows": [[0.8, -0.8, 10.8, "2 P + 4 Ga at 2.36–2.70 Å", 0.33], [1.4, -3.0, 10.9, "2 P + 2 Ga at 2.19–2.62 Å", 0.26], [0.7, 1.1, 5.5, "2 P + 4 Ga at 2.30–2.80 Å", 0.09], [1.1, -4.0, 9.8, "4 P + 4 Ga at 2.41–2.96 Å", 0.06], [-2.3, -4.1, 7.6, "4 P + 5 Ga at 2.41–2.99 Å", 0.05], [4.6, -4.1, 2.8, "4 P + 6 Ga at 2.39–2.94 Å", 0.01], [2.7, 5.5, -4.8, "4 P + 6 Ga at 2.38–2.84 Å", -0.01]]}, "structures_in_r²SCAN": {"about": "Of the main states. Atoms are given in Å from the guest, with z along the line, and at the core y normal to {111}. The crystal's nearest neighbours are 2.36 Å apart. An interstitial's clean site is the six nearest atoms of the clean cell. A Löwdin charge depends on its basis, and suits only a comparison of the two places.", "clean_core": {"period_ang": 3.86, "in_7.71_ang_of_line": {"rings_of_3_4_5_or_7_atoms": {"5": 2, "7": 6}, "atoms_without_their_four_usual_neighbours": {"Ga bonded to 1 Ga and 2 P": 2, "Ga bonded to 1 Ga and 3 P": 2}}, "shortest_and_longest_bonds_ang": {"Ga–P": [2.28, 2.56], "Ga–Ga": [2.41, 2.41]}, "least_and_greatest_bond_angle_deg": [93, 143]}, "at_the_core": {"ang_from_the_core's_middle": 1.0, "side": "the extra half-plane's (compressed)", "clean_site's_Voronoi_volume_percent_over_the_crystal's": 5.6, "electron's_potential_energy_at_the_clean_site_over_the_far_atoms'_eV": -0.06, "nearest_atoms": "2 P + 3 Ga at 2.23–2.75 Å", "host_atoms_that_moved_over_0.3_bonds": 1, "Lowdin_charge_e": 0.84, "moment_added_to_the_cell_muB": 0.0, "charge_correction_eV": 0.07, "atoms": ["Cu 0.00 0.00 0.00", "P -0.51 2.16 0.24", "Ga -0.06 -0.58 2.31", "P -1.98 -1.11 0.93", "Ga -0.29 0.15 -2.49", "Ga 2.22 -0.11 1.63", "Ga 2.11 -0.08 -1.97", "P 3.15 -1.15 -0.23", "Ga -3.25 -0.28 -1.06", "Ga 1.60 3.03 0.10", "Ga -1.60 3.05 -1.59", "P -2.12 -1.12 -2.96", "P 2.64 2.19 -1.84", "Ga -1.46 -3.43 1.21", "P 2.61 2.17 1.99", "Ga -1.59 2.89 2.21", "P -0.10 -4.07 -0.65", "Ga 2.37 -3.44 -0.39", "P -0.52 2.22 -3.53"]}, "in_the_perfect_crystal": {"nearest_atoms": "4 P + 6 Ga at 2.39–2.79 Å", "host_atoms_that_moved_over_0.3_bonds": 0, "Lowdin_charge_e": 0.88, "moment_added_to_the_cell_muB": 0.0, "charge_correction_eV": 0.06, "atoms": ["Cu 0.00 0.00 0.00", "P 0.00 -2.39 0.00", "P 2.26 0.80 0.00", "P -1.13 0.80 -1.95", "P -1.13 0.80 1.95", "Ga 2.28 -1.61 0.00", "Ga -1.14 -1.61 -1.97", "Ga 1.14 1.61 -1.97", "Ga -1.14 -1.61 1.97", "Ga 1.14 1.61 1.97", "Ga -2.28 1.61 0.00"]}}, "run_times": ["r²SCAN relaxation of the host alone in the dipole's cell, with a search for lower electronic states, in our DFT code (576 atoms): 45 s on one H100.", "a search of a defect's sites and shapes, with the learned potential PET-MAD, 2 runs (576 atoms): 351 to 364 s each on 16 vCPUs (AMD EPYC, Intel Xeon).", "r²SCAN relaxation of the defect in the dipole's cell, with a search for lower electronic states, in our DFT code, 41 runs (577 atoms): 57 to 148 s each on one H100.", "relaxations with a learned potential, and not DFT, 18 runs (577 atoms): 4 to 38 s each on one shared H100.", "r²SCAN relaxation of the host after the guest has left, in the dipole's cell, with a search for lower electronic states, in our DFT code, 7 runs (576 atoms): 45 to 75 s each on one H100.", "HSE06 single point of the defect in the dipole's cell, with a search for lower electronic states, in our DFT code, 6 runs (577 atoms): 105 to 117 s each on one H100.", "HSE06 single point of the host alone in the dipole's cell, with a search for lower electronic states, in our DFT code (576 atoms): 85 s on one H100.", "r²SCAN relaxation of carriers that the clean core traps, in the dipole's cell, with a search for lower electronic states, in our DFT code, 6 runs (576 atoms): 64 to 160 s each on one H100.", "HSE06 single point of carriers that the clean core traps, in the dipole's cell, with a search for lower electronic states, in our DFT code, 2 runs (576 atoms): 90 to 91 s each on one H100.", "dielectric-dependent r²SCAN hybrid single point of the defect in the dipole's cell, with a search for lower electronic states, in our DFT code (577 atoms): 138 s on one H100.", "dielectric-dependent r²SCAN hybrid single point of the host alone in the dipole's cell, with a search for lower electronic states, in our DFT code (576 atoms): 116 s on one H100.", "r²SCAN relaxation of the host alone in the perfect supercell, with a search for lower electronic states, in our DFT code (576 atoms): 35 s on one H200.", "r²SCAN relaxation of the defect in the perfect supercell, with a search for lower electronic states, in our DFT code, 17 runs (577 atoms): 55 to 110 s each on one H100.", "HSE06 single point of the defect in the perfect supercell, with a search for lower electronic states, in our DFT code, 3 runs (577 atoms): 108 to 146 s each on one H100.", "HSE06 single point of the host alone in the perfect supercell, with a search for lower electronic states, in our DFT code (576 atoms): 79 s on one H200.", "dielectric-dependent r²SCAN hybrid single point of the defect in the perfect supercell, with a search for lower electronic states, in our DFT code (577 atoms): 135 s on one H100.", "dielectric-dependent r²SCAN hybrid single point of the host alone in the perfect supercell, with a search for lower electronic states, in our DFT code (576 atoms): 112 s on one H200."]}